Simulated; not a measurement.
{"molecule": "CoCl", "what": "The cross section and rate for the ionisation of cobalt monochloride by electrons, with its polarisability, in the gas", "formula": "ClCo", "about": "Each species is calculated as one molecule in vacuum, in its lowest form found. Molecules are chosen to fill series, and some have never been made.", "series": ["The ions of MCl, in the gas", "The ions of CoX, in the gas", "The ions of CoHₙCl, in the gas", "The ions of CoFₙCl, in the gas", "The ions of CoClₙ, in the gas", "The ions of CoClBrₙ, in the gas", "The ions of CoCl(CO)ₙ, in the gas"], "method": {"structure": "The lowest form found of the neutral, a triplet, from starts that the learned potential OrbMol-v2 proposed. It was relaxed in ωB97X-D3(BJ), in PySCF.", "cross_section": "The binary-encounter-Bethe (BEB) model of Kim and Rudd (Phys. Rev. A 50, 3954), a formula with no fitted constant, on the binding and kinetic energies of Hartree–Fock orbitals from PySCF 2.15.1. Those are in def2-TZVP. The highest level is moved to ωB97M-V's vertical ionisation energy, as is any that lies above that, and the others keep Hartree–Fock's energies, which are often too deep. The rates depend strongly on those levels, so they're rougher than the peak. It's the total over all the ions that a collision gives, but leaves out excitation followed by autoionisation. Orbitals of like energies are listed together. Atoms beyond Ne have that basis uncontracted, and SBKJC core potentials, after Huo and Kim (Chem. Phys. Lett. 319, 576). Ionisation from those cores is left out.", "on_G₀W₀'s_levels": "The same sum, on ωB97X-D3(BJ)'s orbitals in that basis, with their binding energies from PySCF's G₀W₀ (density-fitted, by analytic continuation), and with no level moved. Each estimates a band of the photoelectron spectrum, without spin–orbit coupling, though beyond about 20 eV a real band often breaks up into satellites. Levels that DFT puts deeper than 40 eV only keep DFT's energies, and are marked so. A level's make-up is Löwdin's, in the free atoms' orbitals. Each spin has levels of its own, which only roughly stand for the ion's multiplets.", "dipole_and_polarisability": "ωB97M-V without its VV10 term, in PySCF, with all electrons in x2c-TZVPPall and diffuse functions. The polarisability is the electronic part alone, from the dipole in small static fields."}, "checks_against_measurements": ["On 1 measured peak cross section of a transition metal's compound, BEB on Hartree–Fock's levels is off by 0.30 Å² (2.0%), but that is too few to judge. BEB on G₀W₀'s levels is off by 9.7%.", "The rates, and the cross sections away from the peak, aren't checked.", "On 23 measured first photoelectron bands of transition metals' compounds (mostly closed shells), G₀W₀ is off by a mean of 0.25 eV (2.6%) and at most 0.7 eV, which passes the limit of 5% that was set beforehand. Their deeper levels aren't checked.", "On 16 measured polarisabilities (of hydrides, halides, three metallocenes and OsO4), ωB97M-V is off by a mean of 0.31 Å³ (3.6%), which passes the limit of 6% that was set beforehand, as do its trends. It had no case like this one, so this counts as unchecked."], "doubts": ["Some of these results are doubtful; see the notes after them."], "vertical_ionisation_energy_eV": {"ωB97M-V": 8.77, "PBE0-D3(BJ)": 8.61, "r²SCAN-D4": 8.72, "B2GP-PLYP-D3(BJ)": 8.27, "CCSD(T)": 8.57}, "Hartree–Fock_orbitals_[binding_eV,kinetic_eV,electrons]": [[7.8, 13.6, 1, "moved to the ionisation energy"], [11.7, 28.8, 4], [12.7, 31.8, 1], [13.6, 25.4, 1], [16.5, 202.4, 2], [19.4, 221.0, 2], [20.7, 220.9, 3], [28.3, 18.8, 1], [28.4, 15.4, 1], [78.4, 113.9, 3], [88.4, 116.4, 3], [122.5, 60.2, 1], [130.8, 60.9, 1]], "BEB_cross_section_Å²": {"10 eV": 0.177, "12 eV": 0.508, "15 eV": 1.56, "20 eV": 3.09, "30 eV": 4.97, "50 eV": 6.37, "70 eV": 6.58, "100 eV": 6.34, "200 eV": 5.12, "500 eV": 3.16, "1000 eV": 1.98}, "its_peak": {"eV": 68, "Å²": 6.58}, "BEB_rate_coefficient_for_Maxwellian_electrons_m³_per_s": {"kT = 2 eV": {"value": 3e-16, "with_the_methods'_highest_and_lowest_ionisation_energies": [3e-16, 3.8e-16]}, "kT = 3 eV": {"value": 2.1e-15, "with_the_methods'_highest_and_lowest_ionisation_energies": [2.1e-15, 2.4e-15]}, "kT = 5 eV": {"value": 1.2e-14, "with_the_methods'_highest_and_lowest_ionisation_energies": [1.2e-14, 1.3e-14]}, "kT = 10 eV": {"value": 5.3e-14, "with_the_methods'_highest_and_lowest_ionisation_energies": [5.3e-14, 5.5e-14]}}, "on_G₀W₀'s_levels": {"G₀W₀_levels_[binding_eV,kinetic_eV,electrons,make-up]": [[8.1, 132.4, 1, "63% Co 3d, 30% Co 4s"], [8.9, 164.9, 2, "76% Co 3d, 22% Cl 3p"], [9.7, 125.7, 1, "52% Co 3d, 31% Cl 3p"], [10.0, 86.5, 2, "70% Cl 3p, 29% Co 3d"], [10.8, 59.8, 2, "75% Cl 3p, 24% Co 3d"], [10.8, 189.1, 2, "89% Co 3d"], [11.9, 47.8, 1, "78% Cl 3p"], [11.9, 170.1, 2, "81% Co 3d"], [12.4, 93.5, 1, "54% Cl 3p, 41% Co 3d"], [23.3, 16.0, 2, "94% Cl 3s"], [66.5, 113.2, 3, "100% Co 3p", "DFT's"], [69.7, 114.3, 3, "100% Co 3p", "DFT's"], [104.6, 59.7, 1, "100% Co 3s", "DFT's"], [107.5, 60.0, 1, "100% Co 3s", "DFT's"]], "BEB_cross_section_Å²": {"10 eV": 0.13, "12 eV": 0.616, "15 eV": 1.67, "20 eV": 3.13, "30 eV": 5.09, "50 eV": 6.88, "70 eV": 7.45, "100 eV": 7.58, "200 eV": 6.66, "500 eV": 4.36, "1000 eV": 2.78}, "its_peak": {"eV": 92, "Å²": 7.6}, "BEB_rate_coefficient_for_Maxwellian_electrons_m³_per_s": {"kT = 2 eV": 3.1e-16, "kT = 3 eV": 2.2e-15, "kT = 5 eV": 1.2e-14, "kT = 10 eV": 5.5e-14}, "agreement": "Its first level, at 8.13 eV, is 6% below ωB97M-V's vertical ionisation energy without its spin–orbit shift. Its peak is 15% above that on Hartree–Fock's levels, and its rate at kT = 3 eV is 6% above theirs."}, "in_ωB97M-V": {"dipole_moment_D": 5.11, "mean_polarisability_Å³": 7.02}, "atoms_in_ωB97X-D3(BJ)_Å": "Co 0.000 0.000 0.000; Cl 0.216 0.846 1.914", "notes_on_the_results": {"doubts": ["Hartree–Fock settled in another electronic state than DFT's, so the sum on its levels is rougher than usual.", "In the reference determinant of CCSD(T), CoCl is a mixture of spins (⟨S²⟩ is 2.62, against 2.00 for a pure triplet), which makes CCSD(T) and B2GP-PLYP-D3(BJ) less sure.", "In B2GP-PLYP-D3(BJ), CoCl slid away from the electronic state that it started in.", "The lowest state of CoCl⁺ at the neutral's structure differs from the neutral's by more than one electron's orbital, so a spectrum's first strong band may be another's."]}, "run_times": ["ωB97X-D3(BJ) relaxations of a neutral species, with its vibrations, and its single points in four functionals and with spin–orbit coupling, and its ions at that structure, its Hartree–Fock orbitals and its dipole in small fields, in PySCF (2 atoms): 399 s on 4 vCPUs (AMD EPYC).", "ωB97X-D3(BJ) single points of a neutral and its cation, with the neutral's Hartree–Fock orbitals and G0W0 levels, in PySCF (2 atoms): 42 s on 4 vCPUs (AMD EPYC)."]}